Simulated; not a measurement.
{"formula": "NiSb2F12", "space_group": "P-1", "property": "band gap and magnetic moments under pressure", "method": {"name": "r²SCAN+U+rVV10 (U = 2.4 eV on Ni), from cells of slightly less and more volume with the shape and atoms relaxed, at 0 K", "program": "dft", "known_error": "In our tests of r²SCAN on nine mostly stiff crystals without moments, the gap's dE/d ln V was on average 1.0 eV from the measured one and its dE/dP 7 meV per GPa, though a soft crystal's error per GPa can be many times that, and those tests say nothing of a magnet's slopes."}, "notes": ["Its molecules, chains or layers are only weakly bound to one another, so the modulus, and any slope per GPa, is rough.", "The slopes leave out spin–orbit coupling, which can change them.", "The remaining notes are on the crystal's structure and ground state.", "In our tests on five chlorides and bromides, the gap in r²SCAN with a U was up to 1.5 eV too narrow. We have tested no fluoride, whose gap may be several eV too narrow.", "r²SCAN+U+rVV10 can choose the wrong magnetic order, or give one to a crystal that really has none."], "caution": "Some of these results are doubtful; see the notes after them.", "values": {"gap_slope_with_pressure_meV_per_GPa": -29.1, "gap_slope_with_log_volume_eV": 0.85, "least_direct_gap_slope_with_log_volume_eV": 0.98, "log_moment_slope_with_log_volume": -0.02, "hydrostatic_bulk_modulus_GPa": 29.2}, "structure": {"cell": {"a": 4.903, "b": 5.337, "c": 8.485, "alpha": 74.49, "beta": 89.78, "gamma": 62.97}, "sites": [["Ni", "1a", 0, 0, 0], ["Sb", "2i", 0.2624, 0.511, 0.7343], ["F", "2i", -0.0019, 0.7331, 0.8727], ["F", "2i", 0.0371, 0.2588, 0.4479], ["F", "2i", 0.0665, 0.2615, 0.8018], ["F", "2i", 0.4585, 0.7454, 0.0594], ["F", "2i", 0.4545, 0.7465, 0.7143], ["F", "2i", 0.4595, 0.7462, 0.3692]], "relaxed_in": "r²SCAN+U+rVV10 (U = 2.4 eV on Ni)", "starting_structure": "a guess, made by putting other elements into another crystal's structure, and relaxing or resizing it with learned potentials"}, "ground_state": {"method": "r²SCAN+U+rVV10", "program": "dft", "energy_above_hull_meV_per_atom": 0, "band_gap_eV": 4.84, "band_gap_with_spin_orbit_eV": 4.83, "magnetic_order": "antiferromagnetic"}, "notes_on_the_results": {"notes": ["With 2% less and more volume (steps of 0.02 in ln V), and the shape and atoms relaxed, in the same magnetic order, the pressure changes by +0.65 and −0.52 GPa, which is a bulk modulus of 29.2 GPa. Each 1% of volume changes a by 0.37%, b by 0.20% and c by 0.46%, and the angles too.", "The r²SCAN+U+rVV10 gap changes by −18 meV when squeezed and by +16 meV when stretched, so dE/d ln V is 0.85 eV and dE/dP is −29.1 meV per GPa.", "The least direct gap changes by −21 meV when squeezed and by +18 meV when stretched, so its dE/d ln V is 0.98 eV and its dE/dP is −33.6 meV per GPa.", "The integral of the spin density's size, which is 0.14 μB per atom, changes by +0.03% when squeezed and by −0.03% when stretched, so d ln m/d ln V is −0.02.", "A slope of under 1 eV in the volume is within the method's error, so even its sign is unsure."]}, "run_times": {"this_property": ["r²SCAN+U+rVV10 relaxation in a fixed cell, 11 runs (30 atoms, 120 k-points, spin-polarised): from 49 s (1 step) to 2.8 min (5 steps) on 16 vCPUs (AMD EPYC), summing to 18 min.", "r²SCAN+U+rVV10 single point with band energies, 3 runs (30 atoms, 120 k-points, spin-polarised): from 64 s to 71 s (both of those: bands at 68 k-points) on 16 vCPUs (AMD EPYC), summing to 3.4 min.", "Together these used 5.7 vCPU-hours."]}}